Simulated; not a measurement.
{"series": "Pt adatoms on faces of Ir", "what_changes": "the face", "about": "These values are gathered from the members' own records, and the series may have further members that aren't given here. A pair of members is compared in the methods that have both. The methods disagree on it if two put it in opposite orders, each by more than any stated margin, and it's otherwise too close to tell if one is within that margin. Signs are counted likewise. A percentage is null where the mean size is within the margin. Agreement between methods doesn't show that they're right.", "quantities": [{"quantity": "barrier for hopping, in the easiest direction, in eV", "methods_and_checks": ["Plane-wave PAW in the DFT code. Sites and paths were searched on a learned potential that was corrected to each member's first method, and were converged in every semilocal one, while any hybrid's values are single points. A barrier for hopping is the highest saddle on the lowest route that was found from the adatom's lowest site to a copy of it, less that site's energy. On flat faces, mostly of metals, r²SCAN+rVV10's barriers have a median error of 26% against 87 measurements, which misses our mark of 20%."], "members": [{"member": "Ir(100)", "r²SCAN+rVV10": 1.048, "PBEsol": 1.072, "RPBE": 0.895}, {"member": "Ir(110)", "note": "Its own record lists a doubt.", "PBEsol": 0.974, "r²SCAN+rVV10": 0.892, "RPBE": 0.764}, {"member": "Ir(111)", "r²SCAN+rVV10": 0.287, "PBEsol": 0.27, "RPBE": 0.247}], "agreement": {"margin": 0.02, "all methods": {"on_each_member's_sign": {"agree": 3, "disagree": 0}, "on_each_pair's_order": {"agree": 3, "disagree": 0}}, "PBEsol against r²SCAN+rVV10": {"on_each_member's_sign": {"agree": 3, "disagree": 0}, "on_each_pair's_order": {"agree": 3, "disagree": 0}, "mean_difference": 0.0297, "mean_absolute_difference_as_percent_of_the_mean_size": 5.5, "mean_absolute_difference_in_changes_between_members_as_percent_of_their_mean_size": 13.0}, "RPBE against r²SCAN+rVV10": {"on_each_member's_sign": {"agree": 3, "disagree": 0}, "on_each_pair's_order": {"agree": 3, "disagree": 0}, "mean_difference": -0.107, "mean_absolute_difference_as_percent_of_the_mean_size": 14.4, "mean_absolute_difference_in_changes_between_members_as_percent_of_their_mean_size": 14.8}}}, {"quantity": "barrier for exchange with a surface atom, in eV", "methods_and_checks": ["Plane-wave PAW in the DFT code. Sites and paths were searched on a learned potential that was corrected to each member's first method, and were converged in every semilocal one, while any hybrid's values are single points. In an exchange the adatom takes a surface atom's place, and that atom becomes the adatom. On flat faces, mostly of metals, r²SCAN+rVV10's barriers have a median error of 26% against 87 measurements, which misses our mark of 20%."], "members": [{"member": "Ir(100)", "r²SCAN+rVV10": 1.049, "PBEsol": 1.169, "RPBE": 1.006}, {"member": "Ir(110)", "note": "Its own record lists a doubt.", "PBEsol": 1.281, "r²SCAN+rVV10": 1.188, "RPBE": 1.147}], "agreement": {"margin": 0.02, "all methods": {"on_each_member's_sign": {"agree": 2, "disagree": 0}, "on_each_pair's_order": {"agree": 1, "disagree": 0}}, "PBEsol against r²SCAN+rVV10": {"on_each_member's_sign": {"agree": 2, "disagree": 0}, "on_each_pair's_order": {"agree": 1, "disagree": 0}, "mean_difference": 0.107, "mean_absolute_difference_as_percent_of_the_mean_size": 9.5, "mean_absolute_difference_in_changes_between_members_as_percent_of_their_mean_size": 19.4}, "RPBE against r²SCAN+rVV10": {"on_each_member's_sign": {"agree": 2, "disagree": 0}, "on_each_pair's_order": {"agree": 1, "disagree": 0}, "mean_difference": -0.042, "mean_absolute_difference_as_percent_of_the_mean_size": 3.8, "mean_absolute_difference_in_changes_between_members_as_percent_of_their_mean_size": 1.4}}}, {"quantity": "adsorption energy, in eV", "methods_and_checks": ["Plane-wave PAW in the DFT code. Sites and paths were searched on a learned potential that was corrected to each member's first method, and were converged in every semilocal one, while any hybrid's values are single points. An adsorption energy is from the clean slab and the free atom, and is negative where the atom binds. Against 26 measured adsorption energies of metal atoms, nearly all on metals, r²SCAN+rVV10's median error is 26% (0.53 eV; always guessing the measured median gives 15%), and it binds too strongly in 21. That misses our mark of 10%."], "members": [{"member": "Ir(100)", "r²SCAN+rVV10": -6.193, "PBEsol": -6.412, "RPBE": -5.091}, {"member": "Ir(110)", "note": "Its own record lists a doubt.", "PBEsol": -6.629, "r²SCAN+rVV10": -6.323, "RPBE": -5.177}, {"member": "Ir(111)", "r²SCAN+rVV10": -5.17, "PBEsol": -5.398, "RPBE": -4.222}], "agreement": {"margin": 0.02, "all methods": {"on_each_member's_sign": {"agree": 3, "disagree": 0}, "on_each_pair's_order": {"agree": 3, "disagree": 0}}, "PBEsol against r²SCAN+rVV10": {"on_each_member's_sign": {"agree": 3, "disagree": 0}, "on_each_pair's_order": {"agree": 3, "disagree": 0}, "mean_difference": -0.251, "mean_absolute_difference_as_percent_of_the_mean_size": 4.3, "mean_absolute_difference_in_changes_between_members_as_percent_of_their_mean_size": 7.5}, "RPBE against r²SCAN+rVV10": {"on_each_member's_sign": {"agree": 3, "disagree": 0}, "on_each_pair's_order": {"agree": 3, "disagree": 0}, "mean_difference": 1.07, "mean_absolute_difference_as_percent_of_the_mean_size": 18.1, "mean_absolute_difference_in_changes_between_members_as_percent_of_their_mean_size": 17.2}}}]}